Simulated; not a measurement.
{"formula": "V2Pd8Si", "space_group": "Immm", "property": "orbital make-up of the electronic states", "method": {"name": "r²SCAN, with Löwdin's projections of the states", "program": "our DFT code", "known_error": "In our tests on 61 crystals, our DFT code and VASP agreed within 0.05 eV on a centre and 1 point on a share nine times in ten, but another choice of orbitals often changes a share by 10 to 60% of itself, and typically moves a centre by 0.1 eV, or by 0.3 for an early metal's d and 0.7 for a metal's p."}, "notes": ["Our DFT code projects the states on free atoms' orbitals, made orthogonal by Löwdin's method, and our own script averages over energy, so counts and shares are approximate.", "A shell's centre is the mean energy of the middle 80% of its filled states, over all its element's atoms, and its marks are the means around their 10% and 90% points. Its count includes its share of the bonds, so a formally empty shell has one too.", "Energies are from the Fermi level, and states are counted down to −12 eV, or −17 for V 3d and Si 3p. A shell may have gaps between its marks, so its centre is a mean and needn't be a level. Weight in a distant band can pull a mark far out, and the centre too.", "Densities of states are of both spins, and are converged to about 5%, except beside narrow peaks and in dips. Those at the Fermi level are averaged over about 0.1 eV, so beside a steep edge they take in its tail.", "The rest of the states lies in shells that aren't named, such as most elements' outer s, or in no orbital, as between the atoms. Most metals' empty p shells aren't projected on, so their neighbours' counts and shares take in part of that weight.", "The remaining notes are on the crystal's structure and ground state.", "r²SCAN can give a metal moments that are too large, or that the real one lacks, and can choose the wrong order."], "structure": {"cell": {"a": 4.409, "b": 5.578, "c": 13.241}, "sites": [["V", "4i", 0, 0, 0.1908], ["Pd", "4g", 0, 0.2463, 0], ["Pd", "4j", 0.5, 0, 0.3133], ["Pd", "8l", 0, 0.2614, 0.3647], ["Si", "2c", 0.5, 0.5, 0]], "relaxed_in": "r²SCAN", "starting_structure": "a calculated one from the Alexandria database"}, "values": {"filled_shells": {"V 3d": {"electrons_per_atom": 3.7, "centre_eV": -2.01, "lower_mark_eV": -4.8, "upper_mark_eV": -0.3}, "Pd 4d": {"electrons_per_atom": 9.3, "centre_eV": -3.37, "lower_mark_eV": -5.3, "upper_mark_eV": -1.4}, "Si 3p": {"electrons_per_atom": 2.7, "centre_eV": -4.51, "lower_mark_eV": -6.4, "upper_mark_eV": -1.0}}, "states_at_the_fermi_level_per_eV_per_atom": 0.65, "mean_states_per_eV_per_atom_in_ranges_from_the_fermi_level": {"−1.5 to 0 eV": 0.79, "−0.3 to 0 eV": 0.45, "0 to 0.3 eV": 0.85, "0 to 1.5 eV": 0.71}, "shares_at_the_fermi_level_percent": {"V 3d": 52, "Pd 4d": 32, "Si 3p": 2, "the rest": 14}, "states_at_the_fermi_level_per_eV_per_atom_of_its_element": {"V 3d": 1.86, "Pd 4d": 0.29, "Si 3p": 0.15}}, "ground_state": {"method": "r²SCAN", "program": "our DFT code", "energy_above_hull_meV_per_atom": 59, "magnetic_order": "antiferromagnetic"}, "notes_on_the_results": {"notes": ["Within 1.5 eV of the Fermi level the density of states, per eV and atom and averaged over about 0.1 eV, is highest (1.22) at −1.10 eV. Within 1.5 eV of the Fermi level it is lowest (0.38) at −0.25 eV."]}, "run_times": {"this_property": ["Our DFT code, r²SCAN single point with density of states (22 atoms, 168 k-points, 900-point k-mesh for the density of states, spin-polarised): 7.4 min on 16 vCPUs (Intel Xeon)."]}}